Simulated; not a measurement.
{"formula": "Ti3CoBe8", "space_group": "R3m", "property": "electric field gradients and quadrupole couplings", "method": {"name": "r²SCAN", "program": "dft", "known_error": "In our tests on 74 crystals, none a known magnet or with a U, 83 quadrupole couplings lay typically 10% from the measured ones, but small ones can be far off, and in four salts with nearly degenerate d orbitals Fe's Mössbauer splittings were mostly 1.6 to 3 times too large."}, "notes": ["The gradients are for atoms at rest. Vzz is the tensor's principal value of largest size. A coupling is the size of eQVzz/h, for the isotope's tabulated quadrupole moment Q (Stone, IAEA, INDC(NDS)-0833, 2021). A site's number counts its element's sites in the structure's order.", "The gradients are those of the magnetic state, whose order, uneven filling of the orbitals or slight distortion can give a site a gradient or an asymmetry that the structure's symmetry forbids. Where it makes a site's atoms differ, the largest is given. An NQR line leaves out the hyperfine field of that order, which would split it.", "The remaining notes are on the crystal's structure and ground state.", "r²SCAN can give a metal moments that are too large, or that the real one lacks, and can choose the wrong order."], "values": {"sites": {"Ti1": {"Vzz_1e21_V_per_m2": -1.75, "asymmetry": 0.0, "isotope": "49Ti", "quadrupole_coupling_size_MHz": 10.5, "highest_NQR_line_MHz": 2.24}, "Ti2": {"Vzz_1e21_V_per_m2": -1.21, "asymmetry": 0.0, "isotope": "49Ti", "quadrupole_coupling_size_MHz": 7.22, "highest_NQR_line_MHz": 1.55}, "Ti3": {"Vzz_1e21_V_per_m2": 0.72, "asymmetry": 0.0, "isotope": "49Ti", "quadrupole_coupling_size_MHz": 4.32, "highest_NQR_line_MHz": 0.926}, "Co": {"Vzz_1e21_V_per_m2": -0.87, "asymmetry": 0.0, "Vzz_axis": "along c (towards a neighbouring Ti)", "isotope": "59Co", "quadrupole_coupling_size_MHz": 8.86, "highest_NQR_line_MHz": 1.9}, "Be1": {"Vzz_1e21_V_per_m2": -0.11, "asymmetry": 0.0, "isotope": "9Be", "quadrupole_coupling_size_MHz": 0.14, "highest_NQR_line_MHz": 0.07}, "Be2": {"Vzz_1e21_V_per_m2": 0.26, "asymmetry": 0.0, "isotope": "9Be", "quadrupole_coupling_size_MHz": 0.33, "highest_NQR_line_MHz": 0.165}, "Be3": {"Vzz_1e21_V_per_m2": -0.15, "asymmetry": 0.66, "isotope": "9Be", "quadrupole_coupling_size_MHz": 0.186, "highest_NQR_line_MHz": 0.099}, "Be4": {"Vzz_1e21_V_per_m2": -0.2, "asymmetry": 0.35, "isotope": "9Be", "quadrupole_coupling_size_MHz": 0.258, "highest_NQR_line_MHz": 0.131}}}, "structure": {"cell": {"a": 4.414, "c": 21.817}, "sites": [["Ti", "3a", 0, 0, 0], ["Ti", "3a", 0, 0, 0.1271], ["Ti", "3a", 0, 0, 0.5052], ["Co", "3a", 0, 0, 0.6271], ["Be", "3a", 0, 0, 0.3139], ["Be", "3a", 0, 0, 0.8157], ["Be", "9b", 0.1662, 0.8338, 0.8999], ["Be", "9b", 0.1672, 0.8328, 0.3958]], "relaxed_in": "r²SCAN", "starting_structure": "a calculated one from the Open Quantum Materials Database"}, "ground_state": {"method": "r²SCAN", "program": "dft", "energy_above_hull_meV_per_atom": 0, "magnetic_order": "ferromagnetic"}, "notes_on_the_results": {"notes": ["By Löwdin's projections, Co's d orbitals hold 7.74 electrons, and dxy + dx²−y² − (dxz + dyz)/2 − dz² is −0.03, with z along the axis of Vzz. These counts move charge from anions to cations, so they compare only between sites with like neighbours, and to about 0.03 electron. A positive imbalance makes Vzz more positive, but uneven p orbitals, which aren't counted, often outweigh it.", "At Ti1, Ti2, Ti3, Be1, Be2, Be3 and Be4, a coarser mesh of k-points may change the gradient by up to a quarter, or by 0.04 × 10²¹ V/m² where it is small."]}, "run_times": {"this_property": ["r²SCAN single point with electric field gradients, 2 runs (12 atoms, spin-polarised): 31 s (864 k-points) and 95 s (1,728 k-points) on 16 vCPUs (Intel Xeon).", "r²SCAN single point (12 atoms, 864 k-points, spin-polarised): 59 s on 16 vCPUs (Intel Xeon).", "Together these used 49 vCPU-minutes."]}}